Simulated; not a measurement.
{"material": "amorphous Ge₃₁Te₆₉", "family": "selector and phase-change alloys", "design": {"base": "Te", "second": "Ge", "second_percent": 31, "third": null, "third_percent": 0, "fourth": null, "fourth_percent": 0}, "nominal_atomic_percent": {"Ge": 31.0, "Te": 69.0}, "method": "One cell of this glass, which learned potentials quenched from the melt and DFT then relaxed. One cell's values scatter about the glass's. The melts were cooled under a load, which was chosen to bring six trial glasses near their measured densities. So fast a quench leaves more disorder than a real glass has, and the composition may really crystallise or unmix. VASP then calculated the cells in r²SCAN+rVV10 at one k-point, without spin. A cell counts as relaxed if no force is over 0.15 eV/Å. A learned potential proposes how the ions follow a strain or a field, and directions in which it slides are pinned. That can leave one cell's modulus a fifth too high. The moduli are Voigt's averages, an upper bound. Neighbours are counted within 0.4 Å of the sum of their covalent radii but not across four-membered rings, and their means are over the atoms. The mean bond length averages each kind of bond's median. The formation energy is from the elements' crystals and molecules, whose runs had their own cutoff and k-meshes, with no correction. The electrons' responses are plain r²SCAN's. The spectrum is of independent electrons on a finer mesh, with the empty bands raised by HSE06's shift. Tauc's line is fitted where α is 100,000 to 400,000 per cm. The index is at 1550 nm, from that spectrum alone. The index leaves out the defects' absorption, below the Tauc gap or under 0.25 eV in r²SCAN. A nearly gapless cell's index can be a fifth from the others'.", "check_against_measurements": {"summary": "Against measurements on chalcogenide films and glasses, this method's mean error, and its root-mean-square error in a change, were: density 3% low and 4% (32 cases, and 1 with no value); Young's modulus 14% low and 20% (32 cases); index 7% high and 11% (18 cases); dielectric constant κ 4% high and 24% (8 cases, and 2 with no value); Tauc gap 22% low and 29% (27 cases). Over amorphous materials of all sorts, they were 1% high and 2% for 50 bond lengths, and 1% high and 13% for 53 coordination numbers. Between like materials the Tauc gap did no better than predicting no change. There were too few cases to judge dielectric constant κ. No formation energy or thermal conductivity was compared.", "properties": {"density": {"bar": "met", "least_change_taken_as_resolved": "10%"}, "Young's modulus": {"bar": "missed, with an error in a change of 20%, against a bar of 13% and 44% for predicting no change", "least_change_taken_as_resolved": "22%"}, "refractive index": {"bar": "missed, with an error in a change of 11%, against a bar of 3.5% and 22% for predicting no change", "least_change_taken_as_resolved": "13%"}, "mean bond length": {"bar": "missed, with an error in a change of 2.7% among films, against a bar of 2% and 22% for predicting no change", "least_change_taken_as_resolved": "4%"}, "mean coordination number": {"bar": "missed, with an error in a change of 13% (15% among films), against a bar of 10% and 69% for predicting no change", "least_change_taken_as_resolved": "17%"}}, "failed": {"Tauc gap, between like materials": "an error in a change of 29%, against a bar of 9% and 24% for predicting no change"}}, "atoms_in_the_cell": {"Ge": 31, "Te": 69}, "density_g_per_cm3": 5.426, "youngs_modulus_gpa": 21.691, "mean_coordination": 2.64, "mean_bond_length_angstrom": 2.689, "formation_energy_ev_per_atom": 0.058, "bulk_modulus_gpa": 16.787, "shear_modulus_gpa": 8.442, "failures": [], "structure_from_the_learned_potential": {"cubic_cell_side_angstrom": 14.834, "positions_angstrom": {"Ge": [[0.614, 10.896, 3.874], [4.094, 5.962, 6.033], [11.928, 4.423, 5.758], [4.382, 1.161, 9.323], [11.473, 13.384, 10.244], [4.032, 6.6, 13.133], [7.662, 8.481, 0.042], [0.679, 5.088, 12.923], [3.781, 3.08, 12.957], [1.424, 8.187, 6.453], [5.233, 1.408, 5.843], [8.068, 6.514, 7.769], [12.333, 8.751, 4.894], [3.809, 10.973, 10.861], [2.287, 14.549, 11.689], [6.39, 14.701, 1.125], [1.304, 9.05, 12.484], [12.815, 3.556, 2.068], [12.182, 0.876, 4.458], [11.839, 1.487, 8.065], [5.29, 8.024, 3.564], [0.369, 1.967, 14.571], [8.691, 6.441, 11.731], [8.062, 12.211, 9.618], [4.789, 11.261, 2.609], [11.879, 12.146, 3.06], [12.152, 12.526, 6.682], [7.274, 8.305, 10.797], [10.639, 4.461, 9.58], [5.994, 3.76, 1.862], [4.523, 13.517, 8.736]], "Te": [[4.016, 9.14, 1.451], [13.073, 3.672, 9.594], [3.245, 5.999, 3.558], [6.054, 6.359, 9.495], [9.681, 3.496, 7.362], [10.434, 11.321, 8.972], [7.136, 2.17, 4.217], [12.757, 8.67, 7.573], [10.414, 14.557, 6.118], [5.8, 13.757, 6.429], [12.788, 4.849, 14.544], [12.576, 14.51, 0.212], [2.008, 3.835, 0.416], [8.36, 3.057, 0.615], [9.241, 3.859, 11.711], [6.29, 10.652, 8.49], [7.184, 10.708, 3.538], [10.333, 6.953, 5.121], [3.287, 14.641, 2.986], [7.907, 14.661, 8.682], [6.549, 5.38, 5.52], [9.906, 0.615, 10.548], [13.507, 14.187, 8.923], [2.563, 8.605, 10.281], [5.541, 2.976, 7.873], [1.112, 14.374, 13.982], [1.335, 8.224, 3.831], [0.44, 10.994, 1.204], [14.147, 5.128, 3.641], [1.497, 12.38, 10.299], [4.494, 1.657, 0.986], [13.549, 9.085, 12.44], [13.549, 2.67, 12.684], [12.569, 10.507, 1.131], [8.444, 10.83, 1.022], [3.946, 8.396, 6.946], [1.743, 7.271, 14.383], [2.036, 13.409, 7.763], [3.01, 5.095, 11.222], [10.363, 7.066, 9.691], [7.137, 6.799, 1.99], [13.106, 7.11, 1.952], [2.781, 1.655, 4.977], [13.797, 2.186, 6.172], [10.227, 6.894, 2.312], [12.228, 12.604, 12.639], [0.159, 10.295, 7.303], [10.102, 10.733, 12.866], [4.865, 14.114, 12.293], [5.694, 4.775, 13.973], [13.953, 13.155, 4.348], [10.551, 10.84, 4.858], [4.849, 12.72, 0.472], [14.176, 1.297, 2.122], [13.496, 6.461, 11.523], [10.709, 3.09, 3.646], [8.029, 9.114, 6.935], [10.461, 14.042, 1.904], [2.478, 11.21, 13.277], [9.906, 7.494, 13.897], [8.198, 0.57, 14.213], [2.537, 4.421, 7.453], [5.675, 8.767, 12.967], [1.953, 1.817, 10.226], [0.241, 6.1, 7.472], [3.028, 11.997, 4.515], [5.89, 1.673, 11.411], [7.778, 12.141, 12.239], [7.493, 14.317, 3.455]]}}, "structure_relaxed_by_dft": {"cubic_cell_side_angstrom": 15.012, "positions_angstrom": {"Ge": [[0.714, 11.074, 3.913], [4.228, 6.123, 6.104], [12.185, 4.366, 5.928], [4.421, 1.162, 9.422], [11.638, 13.541, 10.355], [4.207, 6.745, 13.312], [7.815, 8.505, 0.063], [0.913, 5.393, 12.867], [3.902, 3.13, 13.073], [1.464, 8.335, 6.429], [5.25, 1.399, 5.945], [8.102, 6.546, 7.869], [12.572, 8.807, 5.352], [3.772, 11.044, 10.912], [2.233, 14.77, 11.719], [6.297, 14.97, 1.036], [1.073, 9.27, 12.469], [12.846, 3.615, 2.227], [12.306, 0.821, 4.412], [11.995, 1.398, 8.098], [5.424, 8.048, 3.478], [0.09, 2.019, 14.602], [9.015, 6.535, 11.891], [8.151, 12.371, 9.688], [4.906, 11.346, 2.559], [12.132, 12.188, 3.207], [12.308, 12.698, 6.77], [7.432, 8.288, 10.829], [10.88, 4.405, 9.636], [5.958, 3.85, 1.784], [4.529, 13.65, 8.761]], "Te": [[4.169, 9.192, 1.359], [13.358, 3.755, 9.633], [3.404, 6.071, 3.606], [6.103, 6.348, 9.64], [9.862, 3.477, 7.432], [10.55, 11.5, 9.051], [7.082, 2.229, 4.256], [13.038, 8.93, 8.03], [10.585, 14.758, 6.184], [5.933, 13.953, 6.526], [12.653, 4.855, 14.936], [12.596, 14.543, 0.255], [1.659, 4.032, 0.103], [8.397, 3.076, 0.708], [9.418, 3.905, 11.761], [6.436, 10.689, 8.626], [7.306, 10.782, 3.547], [10.482, 7.071, 5.45], [3.246, 14.697, 3.091], [8.029, 14.864, 8.842], [6.724, 5.508, 5.699], [9.967, 0.486, 10.835], [13.697, 14.337, 9.054], [2.321, 8.776, 10.281], [5.536, 3.016, 7.957], [0.831, 14.612, 13.922], [1.521, 8.447, 3.789], [0.557, 11.382, 1.25], [14.432, 5.047, 3.696], [1.538, 12.582, 10.268], [4.385, 1.733, 0.988], [13.557, 8.823, 12.947], [13.07, 2.761, 13.196], [12.943, 10.556, 1.287], [8.521, 10.886, 1.042], [4.0, 8.576, 6.99], [1.805, 7.491, 14.356], [2.057, 13.751, 7.745], [3.206, 5.267, 11.327], [10.879, 7.047, 9.941], [7.305, 6.803, 1.962], [13.441, 7.403, 2.446], [2.764, 1.517, 5.118], [13.923, 2.067, 6.237], [10.704, 7.005, 2.61], [12.366, 12.626, 12.734], [0.198, 10.475, 7.29], [10.157, 10.908, 12.934], [4.769, 14.349, 12.477], [5.812, 4.845, 14.14], [14.122, 13.367, 4.485], [10.784, 10.9, 5.026], [4.902, 12.841, 0.427], [14.181, 1.316, 2.029], [13.559, 6.351, 11.468], [10.789, 3.11, 3.827], [8.189, 9.178, 6.987], [10.625, 14.043, 2.074], [2.385, 11.36, 13.299], [10.072, 7.491, 14.142], [8.139, 0.694, 14.348], [2.628, 4.535, 7.463], [5.901, 8.853, 13.041], [1.969, 1.891, 10.259], [0.294, 6.242, 7.446], [3.145, 12.132, 4.528], [5.914, 1.702, 11.564], [7.874, 12.337, 12.345], [7.413, 14.644, 3.376]]}}, "run_times": ["melt and quench on a learned NEP in LAMMPS, and an anneal on PET-MAD-S 1.6, 6 runs (100 atoms): 614 to 997 s each on 4 vCPUs (AMD EPYC, Intel Xeon).", "r²SCAN+rVV10 relaxation in VASP, 6 runs (100 atoms): 910 to 2,572 s each on 16 vCPUs (AMD EPYC, Intel Xeon).", "r²SCAN response to a field in VASP, with no result, 3 runs: 78 to 7,714 s each on 16 vCPUs (AMD EPYC, Intel Xeon).", "r²SCAN+rVV10 elastic constants in VASP, 6 runs (100 atoms): 1,001 to 1,315 s each on 16 vCPUs (AMD EPYC, Intel Xeon).", "HSE06 levels in VASP, 4 runs (100 atoms): 158 to 255 s each on 16 vCPUs (AMD EPYC).", "r²SCAN optical spectrum in VASP, 4 runs (100 atoms): 386 to 1,081 s each on 16 vCPUs (AMD EPYC).", "r²SCAN response to a field in VASP (100 atoms): 3,488 s on 16 vCPUs (Intel Xeon).", "r²SCAN+rVV10 force constants in VASP (100 atoms): 832 s on 16 vCPUs (AMD EPYC)."]}